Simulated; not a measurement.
{"material": "Mg₀.₃₁₂₅Zn₀.₆₈₇₅O/Mg₀.₀₆₂₅Zn₀.₉₃₇₅O on ZnO(0001)", "family": "junctions of wurtzite nitrides and oxides", "design": {"substrate": "ZnO", "face": "0001", "first": "Mg0.3125Zn0.6875O", "second": "Mg0.0625Zn0.9375O"}, "junction": "Mg₀.₃₁₂₅Zn₀.₆₈₇₅O/Mg₀.₀₆₂₅Zn₀.₉₃₇₅O on ZnO(0001)", "substrate": "ZnO", "face": "0001", "method": "VASP. Each layer is strained to the substrate's lattice and relaxed in r²SCAN+rVV10. Its band edges are HSE06's, plus the shift that spin–orbit coupling gives the valence edge in r²SCAN. A superlattice of the two, relaxed in r²SCAN, lines them up. An alloy's conduction edge is the centre of its lowest unfolded valley.", "check_against_measurements": {"summary": "Against ten measured wurtzite junctions, all with GaN or ZnO as one side, changes in the barrier for holes were worse than predicting none. That comes from ScAlN on GaN, which missed a second-hand value (Jin et al., 2020, as quoted by Lonergan et al., 2026) by 0.79 eV. Our DFT code gives the same barrier within 0.01, and the cause is unchecked. Scandium was left out of these rules after that was seen. The other nine missed by 0.07 on average, where their measured barriers average only 0.11 and none is over 0.25, so they miss the bar too. Of four barriers for electrons, two came out at about half the measured value, and one at over twice it. Larger barriers are unchecked, and the gaps weren't scored.", "properties": {"barrier for electrons": {"bar": "missed, with only four measured junctions against the six needed, which were 0.18 eV off on barriers that average 0.33", "least_change_taken_as_resolved": "0.35 eV"}, "barrier for holes": {"bar": "missed, with an error in a change of 0.25 eV, or 0.09 without one junction with scandium, where predicting no change has 0.17 and the bar is half of that", "least_change_taken_as_resolved": "0.35 eV"}}, "failed": {"barrier for holes, counting one junction with scandium, which was then left out of the family": "an error in a change of 0.25 eV, against a bar of 0.09 and 0.17 for predicting no change"}}, "limits": "The atoms are at rest and the interfaces abrupt. Each layer is taken as coherent and uniform, whether or not it could be grown so. This method's gaps are mostly too small, by up to about 0.3 eV in cubic III–V compounds, 0.5 in cubic II–VI ones and 0.9 in ZnO, so it can close a narrow gap that is really open. On this polar face the layers' polarisation gives them fields. The barriers are the steps at the interfaces, without those. An alloy's small cell can split its top valence bands without any strain, which lifts its valence edge. The small cell also mixes the valleys, so the conduction edge can lie 0.3 eV above the cell's lowest level, and is then uncertain by about 0.1. The line-up is the mean over two cuts of the alloy's cell, of which the first is shown.", "definition": "A barrier is the step in energy that a carrier meets in passing from the first layer into the second, as the mean of the superlattice's two interfaces. For electrons it is the second layer's conduction edge less the first's, and for holes the first layer's valence edge less the second's.", "barriers_eV": {"HSE06": {"electrons": -0.348, "holes": -0.188}, "HSE06 with spin–orbit coupling": {"electrons": -0.348, "holes": -0.195}}, "alignment_as_calculated": "of type I, with both carriers in the second layer, though its smaller barrier is near enough to zero for the method's error to change the type", "fields_along_0001_in_the_superlattices_layers_MV_per_cm": [0.6, -0.7], "first_layer": {"material": "Mg0.3125Zn0.6875O", "cell": "one special quasirandom structure of 32 atoms", "unstrained_a_by_Vegards_law_A": 3.23, "mean_strain_in_plane_percent": -0.06, "strain_along_growth_axis_percent": -0.37, "mean_tensile_stress_in_plane_GPa": -0.8, "mean_bond_lengths_A": {"Mg–O": 1.957, "Zn–O": 1.971}, "band_gap_eV": {"HSE06": 3.164, "HSE06 with spin–orbit coupling": 3.149}, "HSE06_valleys_above_conduction_edge_eV": {"Γ": [0.0], "U": [4.5, 4.51, 4.5], "M": [5.15, 5.15, 5.14], "K": [6.12]}, "r2SCAN_splitting_of_top_two_valence_bands_by_strain_and_the_cells_low_symmetry_eV": 0.035, "structure_before_relaxing": {"cell_A": [[6.456, 0.0, 0.0], [-3.228, 5.591, 0.0], [0.0, 0.0, 10.422]], "symbols": ["Mg", "O", "Zn", "O", "Mg", "O", "Zn", "O", "Mg", "O", "Zn", "O", "Zn", "O", "Zn", "O", "Zn", "O", "Mg", "O", "Zn", "O", "Zn", "O", "Mg", "O", "Zn", "O", "Zn", "O", "Zn", "O"], "positions_A": [[0.0, 1.864, 1.303], [0.0, 1.864, 3.257], [1.614, 0.932, 3.908], [1.614, 0.932, 0.651], [0.0, 1.864, 6.514], [0.0, 1.864, 8.468], [1.614, 0.932, 9.119], [1.614, 0.932, 5.862], [-1.614, 4.659, 1.303], [-1.614, 4.659, 3.257], [0.0, 3.727, 3.908], [0.0, 3.727, 0.651], [-1.614, 4.659, 6.514], [-1.614, 4.659, 8.468], [0.0, 3.727, 9.119], [0.0, 3.727, 5.862], [3.228, 1.864, 1.303], [3.228, 1.864, 3.257], [4.842, 0.932, 3.908], [4.842, 0.932, 0.651], [3.228, 1.864, 6.514], [3.228, 1.864, 8.468], [4.842, 0.932, 9.119], [4.842, 0.932, 5.862], [1.614, 4.659, 1.303], [1.614, 4.659, 3.257], [3.228, 3.727, 3.908], [3.228, 3.727, 0.651], [1.614, 4.659, 6.514], [1.614, 4.659, 8.468], [3.228, 3.727, 9.119], [3.228, 3.727, 5.862]]}, "structure_after_relaxing": {"cell_A": [[6.456, 0.0, 0.0], [-3.228, 5.591, 0.0], [0.0, 0.0, 10.38]], "symbols": ["Mg", "O", "Zn", "O", "Mg", "O", "Zn", "O", "Mg", "O", "Zn", "O", "Zn", "O", "Zn", "O", "Zn", "O", "Mg", "O", "Zn", "O", "Zn", "O", "Mg", "O", "Zn", "O", "Zn", "O", "Zn", "O"], "positions_A": [[0.002, 1.869, 1.269], [-0.02, 1.856, 3.24], [1.601, 0.934, 3.876], [1.604, 0.925, 0.671], [0.002, 1.864, 6.49], [0.004, 1.86, 8.451], [1.625, 0.934, 9.078], [1.604, 0.939, 5.857], [-1.61, 4.656, 1.268], [-1.619, 4.657, 3.238], [0.005, 3.725, 3.876], [-0.001, 3.725, 0.68], [-1.601, 4.663, 6.466], [-1.606, 4.657, 8.45], [0.005, 3.721, 9.088], [0.007, 3.716, 5.856], [3.219, 1.869, 1.277], [3.226, 1.861, 3.263], [4.833, 0.929, 3.879], [4.848, 0.927, 0.688], [3.237, 1.851, 6.463], [3.236, 1.859, 8.442], [4.845, 0.937, 9.094], [4.861, 0.941, 5.84], [1.609, 4.651, 1.264], [1.608, 4.673, 3.233], [3.211, 3.733, 3.877], [3.228, 3.739, 0.665], [1.608, 4.674, 6.477], [1.617, 4.662, 8.458], [3.234, 3.718, 9.068], [3.228, 3.73, 5.857]]}}, "second_layer": {"material": "Mg0.0625Zn0.9375O", "cell": "one special quasirandom structure of 32 atoms", "unstrained_a_by_Vegards_law_A": 3.229, "mean_strain_in_plane_percent": -0.03, "strain_along_growth_axis_percent": -0.1, "mean_tensile_stress_in_plane_GPa": -0.2, "mean_bond_lengths_A": {"Mg–O": 1.957, "Zn–O": 1.97}, "band_gap_eV": {"HSE06": 2.628, "HSE06 with spin–orbit coupling": 2.606}, "HSE06_valleys_above_conduction_edge_eV": {"Γ": [0.0], "U": [4.74, 4.74, 4.74], "M": [5.28, 5.28, 5.28], "K": [6.69]}, "r2SCAN_splitting_of_top_two_valence_bands_by_strain_and_the_cells_low_symmetry_eV": 0.035, "structure_before_relaxing": {"cell_A": [[6.456, 0.0, 0.0], [-3.228, 5.591, 0.0], [0.0, 0.0, 10.428]], "symbols": ["Mg", "O", "Zn", "O", "Zn", "O", "Zn", "O", "Zn", "O", "Zn", "O", "Zn", "O", "Zn", "O", "Zn", "O", "Zn", "O", "Zn", "O", "Zn", "O", "Zn", "O", "Zn", "O", "Zn", "O", "Zn", "O"], "positions_A": [[0.0, 1.864, 1.303], [0.0, 1.864, 3.259], [1.614, 0.932, 3.91], [1.614, 0.932, 0.652], [0.0, 1.864, 6.517], [0.0, 1.864, 8.473], [1.614, 0.932, 9.124], [1.614, 0.932, 5.866], [-1.614, 4.659, 1.303], [-1.614, 4.659, 3.259], [0.0, 3.727, 3.91], [0.0, 3.727, 0.652], [-1.614, 4.659, 6.517], [-1.614, 4.659, 8.473], [0.0, 3.727, 9.124], [0.0, 3.727, 5.866], [3.228, 1.864, 1.303], [3.228, 1.864, 3.259], [4.842, 0.932, 3.91], [4.842, 0.932, 0.652], [3.228, 1.864, 6.517], [3.228, 1.864, 8.473], [4.842, 0.932, 9.124], [4.842, 0.932, 5.866], [1.614, 4.659, 1.303], [1.614, 4.659, 3.259], [3.228, 3.727, 3.91], [3.228, 3.727, 0.652], [1.614, 4.659, 6.517], [1.614, 4.659, 8.473], [3.228, 3.727, 9.124], [3.228, 3.727, 5.866]]}, "structure_after_relaxing": {"cell_A": [[6.456, 0.0, 0.0], [-3.228, 5.591, 0.0], [0.0, 0.0, 10.415]], "symbols": ["Mg", "O", "Zn", "O", "Zn", "O", "Zn", "O", "Zn", "O", "Zn", "O", "Zn", "O", "Zn", "O", "Zn", "O", "Zn", "O", "Zn", "O", "Zn", "O", "Zn", "O", "Zn", "O", "Zn", "O", "Zn", "O"], "positions_A": [[0.0, 1.864, 1.277], [-0.0, 1.864, 3.242], [1.607, 0.936, 3.897], [1.607, 0.936, 0.664], [0.0, 1.864, 6.509], [0.0, 1.864, 8.486], [1.621, 0.928, 9.105], [1.612, 0.933, 5.872], [-1.605, 4.664, 1.288], [-1.612, 4.66, 3.267], [-0.0, 3.719, 3.897], [0.0, 3.719, 0.664], [-1.615, 4.659, 6.496], [-1.615, 4.658, 8.472], [-0.0, 3.735, 9.105], [0.0, 3.725, 5.872], [3.228, 1.854, 1.288], [3.228, 1.861, 3.267], [4.849, 0.936, 3.897], [4.849, 0.936, 0.664], [3.228, 1.865, 6.496], [3.228, 1.865, 8.472], [4.835, 0.928, 9.105], [4.844, 0.933, 5.872], [1.605, 4.664, 1.288], [1.612, 4.66, 3.267], [3.228, 3.727, 3.89], [3.228, 3.727, 0.668], [1.615, 4.659, 6.497], [1.615, 4.658, 8.472], [3.228, 3.727, 9.107], [3.228, 3.727, 5.867]]}}, "superlattice_before_relaxing": {"cell_A": [[6.456, 0.0, 0.0], [-3.228, 5.591, 0.0], [0.0, 0.0, 31.193]], "symbols": ["Mg", "O", "Zn", "O", "Mg", "O", "Zn", "O", "Mg", "O", "Zn", "O", "Zn", "O", "Zn", "O", "Zn", "O", "Mg", "O", "Zn", "O", "Zn", "O", "Mg", "O", "Zn", "O", "Zn", "O", "Zn", "O", "Mg", "O", "Zn", "O", "Mg", "O", "Zn", "O", "Zn", "O", "Mg", "O", "Mg", "O", "Zn", "O", "Mg", "O", "Zn", "O", "Zn", "O", "Zn", "O", "Zn", "O", "Zn", "O", "Zn", "O", "Zn", "O", "Zn", "O", "Zn", "O", "Zn", "O", "Zn", "O", "Zn", "O", "Zn", "O", "Zn", "O", "Zn", "O", "Mg", "O", "Zn", "O", "Zn", "O", "Zn", "O", "Zn", "O", "Zn", "O", "Zn", "O", "Zn", "O"], "positions_A": [[0.002, 1.869, 1.269], [-0.02, 1.856, 3.24], [1.601, 0.934, 3.876], [1.604, 0.925, 0.671], [0.002, 1.864, 6.49], [0.004, 1.86, 8.451], [1.625, 0.934, 9.078], [1.604, 0.939, 5.857], [-1.61, 4.656, 1.268], [-1.619, 4.657, 3.238], [0.005, 3.725, 3.876], [-0.001, 3.725, 0.68], [-1.601, 4.663, 6.466], [-1.606, 4.657, 8.45], [0.005, 3.721, 9.088], [0.007, 3.716, 5.856], [3.219, 1.869, 1.277], [3.226, 1.861, 3.263], [4.833, 0.929, 3.879], [4.848, 0.927, 0.688], [3.237, 1.851, 6.463], [3.236, 1.859, 8.442], [4.845, 0.937, 9.094], [4.861, 0.941, 5.84], [1.609, 4.651, 1.264], [1.608, 4.673, 3.233], [3.211, 3.733, 3.877], [3.228, 3.739, 0.665], [1.608, 4.674, 6.477], [1.617, 4.662, 8.458], [3.234, 3.718, 9.068], [3.228, 3.73, 5.857], [0.002, 1.869, 11.649], [-0.02, 1.856, 13.62], [1.601, 0.934, 14.256], [1.604, 0.925, 11.051], [-1.61, 4.656, 11.647], [-1.619, 4.657, 13.617], [0.005, 3.725, 14.256], [-0.001, 3.725, 11.059], [3.219, 1.869, 11.657], [3.226, 1.861, 13.642], [4.833, 0.929, 14.259], [4.848, 0.927, 11.068], [1.609, 4.651, 11.644], [1.608, 4.673, 13.613], [3.211, 3.733, 14.257], [3.228, 3.739, 11.045], [0.0, 1.864, 16.847], [-0.0, 1.864, 18.812], [1.607, 0.936, 19.467], [1.607, 0.936, 16.234], [0.0, 1.864, 22.079], [0.0, 1.864, 24.056], [1.621, 0.928, 24.675], [1.612, 0.933, 21.442], [-1.605, 4.664, 16.858], [-1.612, 4.66, 18.837], [0.0, 3.719, 19.467], [0.0, 3.719, 16.234], [-1.615, 4.659, 22.066], [-1.615, 4.658, 24.041], [-0.0, 3.735, 24.675], [0.0, 3.725, 21.442], [3.228, 1.854, 16.858], [3.228, 1.861, 18.837], [4.849, 0.936, 19.467], [4.849, 0.936, 16.234], [3.228, 1.865, 22.066], [3.228, 1.865, 24.041], [4.835, 0.928, 24.675], [4.844, 0.933, 21.442], [1.605, 4.664, 16.858], [1.612, 4.66, 18.837], [3.228, 3.727, 19.46], [3.228, 3.727, 16.238], [1.615, 4.659, 22.066], [1.615, 4.658, 24.041], [3.228, 3.727, 24.677], [3.228, 3.727, 21.436], [0.0, 1.864, 27.262], [-0.0, 1.864, 29.228], [1.607, 0.936, 29.882], [1.607, 0.936, 26.649], [-1.605, 4.664, 27.273], [-1.612, 4.66, 29.252], [0.0, 3.719, 29.882], [0.0, 3.719, 26.649], [3.228, 1.854, 27.273], [3.228, 1.861, 29.252], [4.849, 0.936, 29.882], [4.849, 0.936, 26.649], [1.605, 4.664, 27.273], [1.612, 4.66, 29.252], [3.228, 3.727, 29.875], [3.228, 3.727, 26.653]]}, "superlattice_after_relaxing": {"cell_A": [[6.456, 0.0, 0.0], [-3.228, 5.591, 0.0], [0.0, 0.0, 31.193]], "symbols": ["Mg", "O", "Zn", "O", "Mg", "O", "Zn", "O", "Mg", "O", "Zn", "O", "Zn", "O", "Zn", "O", "Zn", "O", "Mg", "O", "Zn", "O", "Zn", "O", "Mg", "O", "Zn", "O", "Zn", "O", "Zn", "O", "Mg", "O", "Zn", "O", "Mg", "O", "Zn", "O", "Zn", "O", "Mg", "O", "Mg", "O", "Zn", "O", "Mg", "O", "Zn", "O", "Zn", "O", "Zn", "O", "Zn", "O", "Zn", "O", "Zn", "O", "Zn", "O", "Zn", "O", "Zn", "O", "Zn", "O", "Zn", "O", "Zn", "O", "Zn", "O", "Zn", "O", "Zn", "O", "Mg", "O", "Zn", "O", "Zn", "O", "Zn", "O", "Zn", "O", "Zn", "O", "Zn", "O", "Zn", "O"], "positions_A": [[0.003, 1.872, 1.272], [-0.022, 1.853, 3.239], [1.603, 0.931, 3.873], [1.598, 0.921, 0.671], [0.004, 1.861, 6.476], [0.008, 1.859, 8.436], [1.624, 0.933, 9.081], [1.607, 0.937, 5.853], [-1.608, 4.651, 1.264], [-1.617, 4.654, 3.23], [0.006, 3.723, 3.875], [-0.002, 3.722, 0.673], [-1.599, 4.662, 6.468], [-1.604, 4.657, 8.452], [0.008, 3.718, 9.085], [0.009, 3.712, 5.855], [3.221, 1.864, 1.27], [3.229, 1.857, 3.256], [4.832, 0.925, 3.872], [4.855, 0.922, 0.683], [3.241, 1.849, 6.462], [3.238, 1.858, 8.443], [4.85, 0.937, 9.09], [4.864, 0.939, 5.83], [1.605, 4.646, 1.261], [1.608, 4.672, 3.227], [3.214, 3.73, 3.872], [3.228, 3.739, 0.667], [1.612, 4.672, 6.476], [1.62, 4.661, 8.458], [3.237, 3.718, 9.074], [3.231, 3.728, 5.854], [0.004, 1.874, 11.654], [-0.028, 1.856, 13.62], [1.597, 0.935, 14.252], [1.599, 0.923, 11.055], [-1.607, 4.653, 11.645], [-1.622, 4.659, 13.609], [0.001, 3.728, 14.252], [-0.001, 3.724, 11.057], [3.221, 1.867, 11.653], [3.223, 1.862, 13.636], [4.825, 0.929, 14.252], [4.855, 0.925, 11.067], [1.607, 4.648, 11.642], [1.603, 4.677, 13.605], [3.208, 3.735, 14.25], [3.229, 3.741, 11.049], [-0.004, 1.867, 16.856], [-0.0, 1.867, 18.818], [1.609, 0.938, 19.467], [1.599, 0.943, 16.232], [0.0, 1.866, 22.081], [0.0, 1.865, 24.061], [1.619, 0.929, 24.681], [1.613, 0.934, 21.445], [-1.606, 4.667, 16.847], [-1.612, 4.663, 18.831], [-0.0, 3.724, 19.468], [0.001, 3.717, 16.231], [-1.615, 4.66, 22.071], [-1.615, 4.659, 24.049], [-0.0, 3.735, 24.682], [-0.0, 3.728, 21.446], [3.232, 1.854, 16.848], [3.228, 1.864, 18.831], [4.847, 0.939, 19.469], [4.856, 0.944, 16.212], [3.228, 1.867, 22.071], [3.228, 1.866, 24.049], [4.836, 0.929, 24.68], [4.844, 0.935, 21.446], [1.604, 4.677, 16.852], [1.611, 4.665, 18.834], [3.228, 3.73, 19.456], [3.224, 3.732, 16.23], [1.616, 4.66, 22.071], [1.615, 4.659, 24.049], [3.228, 3.729, 24.681], [3.228, 3.729, 21.436], [-0.001, 1.863, 27.276], [-0.003, 1.86, 29.239], [1.611, 0.936, 29.889], [1.602, 0.938, 26.658], [-1.606, 4.664, 27.277], [-1.614, 4.658, 29.26], [-0.002, 3.718, 29.892], [-0.0, 3.714, 26.66], [3.228, 1.853, 27.273], [3.228, 1.859, 29.253], [4.842, 0.937, 29.896], [4.854, 0.937, 26.658], [1.605, 4.665, 27.28], [1.611, 4.66, 29.264], [3.227, 3.72, 29.883], [3.227, 3.728, 26.659]]}, "run_times": ["r²SCAN+rVV10 relaxation of a strained layer in VASP, 2 runs (32 atoms): 1,682 to 1,850 s each on 16 vCPUs (AMD EPYC, Intel Xeon).", "r²SCAN and HSE06 levels of a strained layer in VASP, 2 runs (32 atoms): 3,846 to 4,131 s each on 16 vCPUs (AMD EPYC).", "r²SCAN levels of a strained layer, without and with spin–orbit coupling, in VASP, 2 runs (32 atoms): 938 to 1,109 s each on 16 vCPUs (AMD EPYC, Intel Xeon).", "r²SCAN relaxation of the superlattice in VASP, 2 runs (96 atoms): 1,519 to 1,934 s each on 60 vCPUs (AMD EPYC)."]}